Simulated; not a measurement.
{"formula": "CaGeO3", "space_group": "P-1", "property": "point defect", "of": {"defect": "N on O's site", "site": ["O", "2i", 0.2594, 0.3197, 0.2707]}, "method": {"name": "r²SCAN supercell at one k-point, searched from several starting structures in PBEsol, relaxed in VASP, given its energies by single points in our DFT code, corrected for its size, and set against HSE06's band edges, with VASP's changes of energy in a larger supercell of 150 atoms", "program": "VASP 6.6.1 for the supercells' structures, with our DFT code for their energies, our DFT code for the band edges and the permittivity, and pydefect 0.10.1 for the correction", "known_error": "Twenty-four acceptors' levels were 0.26 eV from measured ones on average, and mostly too deep; formation energies were 0.5 eV off for Schottky and Frenkel pairs, nearly all in halides, and a like calculation of neutral oxygen vacancies was 0.8 eV off; those tests had no larger supercell, with which 21 acceptors' error fell from 0.22 to 0.16 eV. All those tests but the oxygen vacancies' had VASP's energies for the supercells, and not our DFT code's. The cells weren't relaxed again in our DFT code, which would usually change the energies only slightly. A capture's relaxation and emission peak are more sensitive to that."}, "notes": ["The remaining notes are on the crystal's structure and ground state.", "A real form can lie above another if it is made at high pressure or temperature. DFT can also misrank two forms, as r²SCAN puts rutile above anatase, and hcp Co above bcc.", "The gap in r²SCAN is typically 20 to 30% too narrow, by our tests."], "caution": "Some of these results are doubtful; see the notes after them.", "values": {"host_band_gap_eV": 5.42, "stable_charges": null, "transition_levels": [{"charges": "+3/+2", "above_valence_band_eV": 0.47, "below_conduction_band_eV": 4.95}, {"charges": "+2/+1", "above_valence_band_eV": null, "below_conduction_band_eV": null}, {"charges": "+1/0", "above_valence_band_eV": null, "below_conduction_band_eV": null}, {"charges": "0/-1", "above_valence_band_eV": 2.82, "below_conduction_band_eV": 2.6}], "formation_energy_with_fermi_level_at_valence_band_top_eV": {"+3": -1.05, "+2": -0.58, "+1": null, "0": 3.02, "-1": 5.83}, "formation_energy_with_fermi_level_in_mid_gap_eV": 3.02, "growth_for_these_energies": {"favours_the_defect": "most", "chemical_potentials_from_elements_at_0_K_eV": {"N": -1.03, "O": -2.82}, "in_equilibrium_with": ["elemental Ge", "N₂ gas at 1000 K and 1 bar", "solid CaGe₂O₅ from the Materials Project", "solid Ca₂GeO₄ from the Materials Project"]}, "unpaired_electrons": {"+3": 0, "+2": 1, "+1": 0, "0": 1, "-1": 0}, "capture_of_a_carrier": {"charge_before": -1, "captures": "hole", "zero_phonon_line_eV": 2.82, "relaxation_energy_eV": 1.14, "mean_phonon_energy_meV": 59, "huang_rhys_factor": 19.4, "classical_barrier_to_nonradiative_capture_eV": 0.61, "emission_peak_if_radiative_eV": 1.68, "emission_width_at_300_K_eV": 0.68}}, "structure": {"cell": {"a": 7.301, "b": 7.543, "c": 8.135, "alpha": 103.48, "beta": 94.69, "gamma": 90.11}, "sites": [["Ca", "2i", 0.0305, 0.2536, 0.0124], ["Ca", "2i", 0.2586, 0.9268, 0.7078], ["Ca", "2i", 0.2613, 0.426, 0.7084], ["Ge", "2i", 0.2221, 0.5558, 0.3223], ["Ge", "2i", 0.2251, 0.1063, 0.3184], ["Ge", "2i", 0.4466, 0.7738, 0.0945], ["O", "2i", 0.026, 0.5735, 0.192], ["O", "2i", 0.0278, 0.0239, 0.1883], ["O", "2i", 0.2252, 0.6373, 0.538], ["O", "2i", 0.2304, 0.1267, 0.5321], ["O", "2i", 0.2594, 0.3197, 0.2707], ["O", "2i", 0.2892, 0.7257, 0.9194], ["O", "2i", 0.3165, 0.2292, 0.904], ["O", "2i", 0.4186, 0.6296, 0.2387], ["O", "2i", 0.421, 0.9969, 0.2261]], "relaxed_in": "r²SCAN", "starting_structure": "a measured one from the Crystallography Open Database"}, "ground_state": {"method": "r²SCAN", "program": "our DFT code", "energy_above_hull_meV_per_atom": 12, "magnetic_order": "none"}, "notes_on_the_results": {"notes": ["Charges from +3 to −1 were calculated, in a supercell of 60 atoms whose images lie 9.7 Å apart. There, at one mean-value k-point, away from Γ, VASP relaxed 67 defect structures with PBEsol, and then, with r²SCAN, the best at each charge that the defect held. A relaxation stops, often at its first step in the second functional, once it is predicted to gain under 4 meV more in the first or 8 meV in the second, and that gain is counted. One that runs out of steps may have up to 50 meV left. The size correction (after Kumagai and Oba) uses a static permittivity of 7.3 to 8.2 by axis. Each of three sites of O had its own search through the charges. The numbers here are for the site O5, on which the defect costs least in r²SCAN, to within 0.05 eV, at a charge of 0. Of the nine sites that O has, only three were calculated.", "Aligned by the mean electrostatic potential, HSE06's valence-band top lies 0.79 eV below r²SCAN's, and its conduction-band bottom 0.36 eV above r²SCAN's, whose gap is 4.28 eV with the supercell's settings. Unless it is said below, a deep level stays put while those edges move, so its depth changes by that edge's shift.", "The formation energies and levels are from single points in our DFT code with r²SCAN, at the same k-point, on the structures that VASP relaxed: the perfect cell's and the defect's at charges of +3, +2, +1, 0 and −1. The elements' energies are our DFT code's too, as the chemical potentials are. The structures, the spins, the orbitals that decide which states count, the changes in the larger supercell and the relaxation that follows a capture are VASP's. So are r²SCAN's own gap and band edges above, and the energy by which the perfect crystal traps a carrier, which therefore compares only roughly with the energies here. Any other structure's energy is VASP's, plus the two codes' difference at the nearest of those charges.", "With r²SCAN, VASP also relaxed the states that are stable or nearly so in a larger supercell, of 150 atoms whose images lie 12.3 Å apart, and corrected them likewise. That changed their energies by +0.19 eV at +3, +0.24 eV at +2, +0.22 eV at +1, +0.02 eV at 0 and +0.03 eV at −1. The results include those changes, while the structures, the relaxation that follows a capture and any other state's energy are the first cell's. Counting from the valence-band top, the first cell alone gave (+3/+2) at 0.42 eV; (+2/0) at 1.90 eV; (0/−1) at 2.81 eV. Not all of that is settled. A still larger cell might move (+2/0) by up to as much again, either way.", "At a charge of −1, it has 2 Ge at 1.78 Å and 1 Ca at 2.46 Å, where O had 2 Ge at 1.76 Å and 1 Ca at 2.53 Å (of which 1 Ca is now 3.52 Å away), and lies 0.9 Å off the site. At a charge of 0, with one unpaired electron and 75% of the atoms' spin on one N, it has 2 Ge at 1.85 Å, where O had 2 Ge at 1.76 Å and 1 Ca at 2.53 Å (of which 1 Ca is now 3.49 Å away), and lies 0.8 Å off the site. At a charge of +2, with one unpaired electron and 93% of the atoms' spin on one O and one N, it has 1 O at 1.29 Å and 2 Ge at 1.84 to 1.91 Å, where O had 2 Ge at 1.76 Å and 1 Ca at 2.53 Å (of which 1 Ca is now 3.73 Å away), and lies 0.7 Å off the site, and one Ge atom has moved 1.4 Å off its site. At a charge of +3, it has 1 O at 1.20 Å, where O had 2 Ge at 1.76 Å and 1 Ca at 2.53 Å (of which 1 Ca is now 3.67 Å away and 2 Ge are now 1.96 to 2.02 Å away), and lies 0.6 Å off the site, and one Ge atom has moved 1.5 Å off its site.", "At a charge of +1 it or the atoms near it can rearrange, but the best such structure that was found misses being stable by 0.18 eV where it comes nearest: it has 1 O at 1.50 Å and 2 Ge at 1.89 Å, where O had 2 Ge at 1.76 Å and 1 Ca at 2.53 Å (of which 1 Ca is now 2.91 Å away), and lies 0.7 Å off the site, and one O atom has moved 1.0 Å towards the defect's site.", "These energies put the crystal 3 meV per atom above its competing phases of other formulas, which is within the functional's error, so it is taken as level with them, which narrows the chemical potentials' range or fixes them.", "At a charge of −1 the defect can capture a hole from the valence-band top, which frees 2.82 eV. The atoms then move, by 2.4 amu^½ Å in mass-weighted distance, and give 1.14 eV to phonons, so the emission peaks at 1.68 eV. Of that relaxation, 0.42 eV is the correction for the cell's size, mostly for the ions' polarisation beyond it. The motion and its forces are only those within the cell. By the forces that set off that motion, the phonons' mean energy is 59 meV, and so the Huang–Rhys factor is 19. That makes the band 0.61 eV wide at half its height in the cold, and 0.68 eV at 300 K. The two states' parabolas cross 0.61 eV up, which is the classical barrier to capture without light. Any error in HSE06's gap passes into these energies. Stiff modes rule the phonons' mean energy, so the Huang–Rhys factor is a lower bound. The hole is taken from its band's edge, though by this method it first traps itself in this crystal, by 0.74 eV, which would lower the zero-phonon line by as much. In our tests in GaN, this method's emission peaks were 0.15 to 0.9 eV too low.", "At a charge of +3 and +1 at least one starting structure didn't settle, or rearranged the whole cell, and is left out.", "The levels on the other sites are only for information, and are from r²SCAN's energies in the first supercell, counted from HSE06's valence-band top. On O3 it costs 0.37 eV more in mid-gap, and has (+1/0) at 1.16 eV; (0/−1) at 3.13 eV. On O1 it costs 0.53 eV more in mid-gap, and has (+1/0) at 1.40 eV; (0/−1) at 3.00 eV.", "The closed shell at a charge of +1 came out unstable beside a stable open one, from whose structure it wasn't started. So a lower form or spin of it may have been missed, and its energy and levels aren't settled.", "These numbers aren't settled, and are only for information. The charges that came out stable are +3, +2, 0 and −1. With the Fermi level at the valence-band top, the formation energy came out at 1.40 eV at a charge of +1. Counted from the valence-band top, the runs put the level (+2/0) at 1.80 eV.", "N₂ and O₂ are taken as no richer than at 1000 K and 1 bar, and all else is at 0 K. With the Fermi level less than 0.35 eV above the valence-band top its energy is below zero, so it would form until it had pushed the Fermi level back.", "The size correction reaches 2.2 eV in the first supercell, so the energy at a charge of +3 is less sure. The level (+3/+2) lies inside r²SCAN's own valence band, and would leave the gap if it moved with that edge to HSE06's. By this method, the last hole at a charge of +3 is bound hardly more deeply, if at all, than one that traps itself in the perfect crystal, which gains 0.74 eV with its self-interaction avoided. So it may belong or pass to the host, and that charge may not be stable. Only the nearest neighbours are listed, so longer bonds may be left out. An element's sites are numbered in the order in which the structure lists them. HSE06 often makes so wide a gap too narrow, by a few tenths of an eV or, in the widest, by over 2 eV, so levels may lie further from one edge or both than is given, and one just inside the true gap may be missed. The edges' error also passes into the formation energies of charged states, and of those with a shallow or localised carrier.", "The remaining notes are on the crystal's structure and ground state.", "The crystal lies 12 meV per atom above another structure of this formula, one from the Materials Project in space group I4_1/a."]}, "run_times": {"this_property": ["Our DFT code, r²SCAN single point (30 atoms, 24 k-points): 8 s on 16 vCPUs (AMD EPYC).", "Our DFT code, r²SCAN single point, 6 runs (60 atoms, 1 k-point): from 23 s (charged cell) to 48 s (spin-polarised) on 4 vCPUs (Intel Xeon), summing to 3.6 min.", "Our DFT code, HSE06 single point with band energies (30 atoms, 18 k-points, bands at 6 k-points): 3.8 min on 16 vCPUs (AMD EPYC).", "Our DFT code, r²SCAN single point with band energies (30 atoms, 48 k-points, bands at 4 k-points): 12 s on 16 vCPUs (AMD EPYC).", "Our DFT code, r²SCAN DFPT Γ-point phonons, permittivity and Born charges with their ground state (30 atoms, 24 k-points, further k-points of its own for the field's response): 2.0 min on 16 vCPUs (AMD EPYC).", "pydefect, finite-size charge corrections, 68 runs: 1 to 3 s each on 4 vCPUs (AMD EPYC), summing to 2.2 min.", "Its runs, timed or not, include those on the perfect crystal, and any on an element, but not those behind its hull of competing phases."]}}